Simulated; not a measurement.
{"formula": "Y12Ni6Ag", "space_group": "Im-3", "property": "electric field gradients and quadrupole couplings", "method": {"name": "r²SCAN", "program": "our DFT code", "known_error": "These runs use our DFT code's usual PAW data, as the ground state did."}, "notes": ["The gradients are for atoms at rest. Vzz is the tensor's principal value of largest size. A coupling is the size of eQVzz/h, for the isotope's tabulated quadrupole moment Q (Stone, IAEA, INDC(NDS)-0833, 2021).", "The gradients are those of the magnetic state, whose order, uneven filling of the orbitals or slight distortion can give a site a gradient or an asymmetry that the structure's symmetry forbids. Where it makes a site's atoms differ, the largest is given. An NQR line leaves out the hyperfine field of that order, which would split it.", "The remaining notes are on the crystal's structure and ground state.", "r²SCAN can give a metal moments that are too large, or that the real one lacks, and can choose the wrong order."], "caution": "Some of these results are doubtful; see the notes after them.", "structure": {"cell": {"a": 9.703}, "sites": [["Y", "24g", 0, 0.1873, 0.3038], ["Ni", "12e", 0.1221, 0, 0.5], ["Ag", "2a", 0, 0, 0]], "relaxed_in": "r²SCAN", "starting_structure": "a calculated one from the Alexandria database"}, "values": {"sites": {"Y": {"Vzz_1e21_V_per_m2": -3.61, "asymmetry": 0.03}, "Ni": {"Vzz_1e21_V_per_m2": 6.18, "asymmetry": 0.96, "Vzz_axis": "along ⟨100⟩", "isotope": "61Ni", "quadrupole_coupling_size_MHz": 24.2, "highest_NQR_line_MHz": 13.8}, "Ag": {"Vzz_1e21_V_per_m2": 0.0}}}, "ground_state": {"method": "r²SCAN", "program": "our DFT code", "energy_above_hull_meV_per_atom": 15, "magnetic_order": "ferromagnetic"}, "notes_on_the_results": {"notes": ["By Löwdin's projections in our DFT code, Ni's d orbitals hold 8.90 electrons, and dxy + dx²−y² − (dxz + dyz)/2 − dz² is +0.01, with z along the axis of Vzz. These counts move charge from anions to cations, so they compare only between sites with like neighbours, and to about 0.03 electron. A positive imbalance makes Vzz more positive, but uneven p orbitals, which aren't counted, often outweigh it.", "The gradient at Ni is less sure than the known error says. In our repeats of gradients over 0.3 × 10²¹ V/m² that passed our other checks, our DFT code's and VASP's sizes differed by over a quarter at 17 of 48 sites of Ni, against 4% of the sites of most other elements.", "At Y, a coarser mesh of k-points may change the gradient by up to a quarter, or by 0.04 × 10²¹ V/m² where it is small.", "Where the asymmetry is near 1, Vzz's sign and axis say little."]}, "run_times": {"this_property": ["Our DFT code, r²SCAN single point with electric field gradients (19 atoms, 8×8×8 k-mesh, spin-polarised): 3.4 min on 16 vCPUs (Intel Xeon).", "Our DFT code, r²SCAN single point with electric field gradients on a coarser k-mesh as a check (19 atoms, 6×6×6 k-mesh, spin-polarised): 5.9 min on 4 vCPUs (Intel Xeon).", "Our DFT code, r²SCAN single point, 2 runs (19 atoms, 6×6×6 k-mesh, spin-polarised): 70 s to 2.3 min each on 16 vCPUs (Intel Xeon).", "Together these used 2.2 vCPU-hours."]}}